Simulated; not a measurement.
{"formula": "Pb(NH3)2F2", "space_group": "C2/m", "property": "electric field gradients and quadrupole couplings", "method": {"name": "r²SCAN+rVV10", "program": "dft", "known_error": "In our tests on 74 crystals, 83 quadrupole couplings of various elements lay typically 10% from the measured ones, and within 25% four times in five, though small ones can be far off."}, "notes": ["The gradients are for atoms at rest. Vzz is the tensor's principal value of largest size. A coupling is the size of eQVzz/h, for the isotope's tabulated quadrupole moment Q (Stone, IAEA, INDC(NDS)-0833, 2021). A site's number counts its element's sites in the structure's order.", "Spin–orbit coupling is left out, which can move the gradients at and beside Pb. In our tests it moved some heavy elements' by next to nothing, and Bi's in Bi₂Se₃ by over half.", "We haven't compared a gradient at Pb with measurement, so the known error doesn't cover it.", "Our tests had no ²H, and no ¹⁴N in a molecule. Where water or a CH₃, NH₃ or NH₄ group turns, a measured coupling is an average, and can be far smaller.", "The remaining notes are on the crystal's structure and ground state.", "Without spin–orbit coupling, the gap in r²SCAN+rVV10 of a halide of Tl or Pb is typically about 10% too narrow.", "With spin–orbit coupling a gap in r²SCAN+rVV10 is usually too narrow, so it needn't be nearer the real one than the gap without."], "caution": "Some of these results are doubtful; see the notes after them.", "values": {"sites": {"Pb": {"Vzz_1e21_V_per_m2": 15.9, "asymmetry": 0.98}, "N": {"Vzz_1e21_V_per_m2": -6.52, "asymmetry": 0.2, "Vzz_axis": "along a", "isotope": "14N", "quadrupole_coupling_size_MHz": 3.22, "highest_NQR_line_MHz": 2.58}, "H1": {"Vzz_1e21_V_per_m2": 3.71, "asymmetry": 0.09, "isotope": "2H", "quadrupole_coupling_size_MHz": 0.256, "highest_NQR_line_MHz": 0.198}, "H2": {"Vzz_1e21_V_per_m2": 3.19, "asymmetry": 0.12, "isotope": "2H", "quadrupole_coupling_size_MHz": 0.221, "highest_NQR_line_MHz": 0.172}, "F": {"Vzz_1e21_V_per_m2": -2.55, "asymmetry": 0.62}}}, "structure": {"cell": {"a": 8.75, "b": 7.473, "c": 3.755, "beta": 103.48}, "sites": [["Pb", "2a", 0, 0, 0], ["N", "4i", 0.3141, 0, 0.0881], ["H", "4i", 0.3328, 0, 0.831], ["H", "8j", 0.1286, 0.3905, 0.781], ["F", "4h", 0, 0.2116, 0.5]], "relaxed_in": "r²SCAN+rVV10", "starting_structure": "a calculated one from the Alexandria database"}, "ground_state": {"method": "r²SCAN+rVV10", "program": "dft", "energy_above_hull_meV_per_atom": 32, "magnetic_order": "none"}, "notes_on_the_results": {"notes": ["By Löwdin's projections, N's p orbital along the axis of Vzz holds 1.70 electrons, and the two across it 1.34 each on average. These counts move charge from anions to cations, so they compare only between sites with like neighbours, and to about 0.03 electron. In our tests such counts followed large changes of a gradient, but not always those of about 10%.", "Where the asymmetry is near 1, Vzz's sign and axis say little."]}, "run_times": {"this_property": ["r²SCAN+rVV10 single point with electric field gradients (11 atoms, 320 k-points): 6 s on 16 vCPUs (Intel Xeon).", "r²SCAN+rVV10 single point (11 atoms, 320 k-points): 8 s on 16 vCPUs (Intel Xeon).", "Together these used 3.7 vCPU-minutes."]}}